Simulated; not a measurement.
{"formula": "WTeO6", "space_group": "R-3", "property": "band gap under pressure", "method": {"name": "r²SCAN, from cells of slightly less and more volume with the shape and atoms relaxed, at 0 K", "program": "dft", "known_error": "In our tests of r²SCAN on nine mostly stiff crystals without moments, the gap's dE/d ln V was on average 1.0 eV from the measured one and its dE/dP 7 meV per GPa, though a soft crystal's error per GPa can be many times that."}, "notes": ["The slopes leave out spin–orbit coupling, which can change them.", "The remaining notes are on the crystal's structure and ground state.", "The gap in r²SCAN is typically 20 to 30% too narrow, by our tests."], "caution": "Some of these results are doubtful; see the notes after them.", "structure": {"cell": {"a": 5.069, "c": 13.114}, "sites": [["W", "3a", 0, 0, 0], ["Te", "3b", 0, 0, 0.5], ["O", "18f", 0.0003, 0.3964, 0.2504]], "relaxed_in": "r²SCAN", "starting_structure": "a calculated one from the Alexandria database"}, "values": {"gap_slope_with_pressure_meV_per_GPa": 53.5, "gap_slope_with_log_volume_eV": -3.75, "least_direct_gap_slope_with_log_volume_eV": null, "hydrostatic_bulk_modulus_GPa": 70.1}, "ground_state": {"method": "r²SCAN", "program": "dft", "energy_above_hull_meV_per_atom": 22, "band_gap_eV": 2.42, "band_gap_with_spin_orbit_eV": 2.41, "magnetic_order": "none"}, "notes_on_the_results": {"notes": ["With 2% less and more volume (steps of 0.02 in ln V), and the shape and atoms relaxed, the pressure changes by +1.45 and −1.35 GPa, which is a bulk modulus of 70.1 GPa. Each 1% of volume changes a by 0.49% and c by 0.02%.", "The r²SCAN gap changes by +73 meV when squeezed and by −77 meV when stretched, so dE/d ln V is −3.75 eV and dE/dP is 53.5 meV per GPa.", "The least direct gap changes by +104 meV when squeezed and by −116 meV when stretched. Those make no single slope. The squeezed side alone gives a dE/d ln V of −5.20 eV and the stretched side −5.81, and neither counts as a result."]}, "run_times": {"this_property": ["r²SCAN relaxation in a fixed cell, 5 runs (8 atoms, 432 k-points): from 5 s (1 step) to 8 s (4 steps) on 16 vCPUs (AMD EPYC), summing to 36 s.", "r²SCAN single point with band energies, 3 runs (8 atoms, 98 k-points, bands at 40 k-points): 6 s each on 4 vCPUs (AMD EPYC), summing to 18 s.", "Together these used 11 vCPU-minutes."]}}